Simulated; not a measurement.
{"formula": "Na2Pb3PaSe6", "space_group": "C2/m", "property": "orbital make-up of the electronic states", "method": {"name": "r²SCAN+rVV10, with Löwdin's projections of the states", "program": "our DFT code", "known_error": "In our tests on 61 crystals, our DFT code and VASP agreed within 0.05 eV on a centre and 1 point on a share nine times in ten, but another choice of orbitals often changes a share by 10 to 60% of itself, and typically moves a centre by 0.1 eV, or by 0.3 for an early metal's d and 0.7 for a metal's p."}, "notes": ["Our DFT code projects the states on free atoms' orbitals, made orthogonal by Löwdin's method, and our own script averages over energy, so counts and shares are approximate.", "A shell's centre is the mean energy of the middle 80% of its filled states, over all its element's atoms, and its marks are the means around their 10% and 90% points. Its count includes its share of the bonds, so a formally empty shell has one too.", "Energies are from the valence-band top, and states are counted down to −12 eV, or −17 for Pb 6s, Pb 6p, Pa 6d and Se 4p. A shell may have gaps between its marks, so its centre is a mean and needn't be a level. Weight in a distant band can pull a mark far out, and the centre too.", "In reality the 5f states of Pa are much changed by spin–orbit coupling and by correlation, which are left out, so their figures are only a rough guide.", "The shares of the highest filled and the lowest empty state are means over any states that are degenerate with them. Those within 0.3 eV can differ, since a flatter band nearby can outweigh that state.", "The rest of the states lies in shells that aren't named, such as most elements' outer s, or in no orbital, as between the atoms. Most metals' empty p shells aren't projected on, so their neighbours' counts and shares take in part of that weight.", "The d shell of Pa is wide enough to take in part of the neighbours' states, so its weight in the filled states can be too high.", "These states are calculated without spin–orbit coupling, which would split Pb 6p and Se 4p, and could mix or swap the make-up of the band edges.", "The remaining notes are on the crystal's structure and ground state.", "Few compounds of Pa have been made, so a missing competing phase is likelier than usual.", "A partly filled 5f shell has several states in r²SCAN, and a calculation can end in one that is up to 0.1 eV per atom above the lowest, with another gap and another ranking of the magnetic orders.", "r²SCAN puts the filled 5f levels of protactinium too high and the empty ones too low, so the real gap may be much wider than r²SCAN's.", "The ground state's two gaps alone don't show whether spin–orbit coupling has inverted the bands.", "With spin–orbit coupling a gap in r²SCAN+rVV10 is usually too narrow, unless the bands are inverted, so it needn't be nearer the real one than the gap without.", "r²SCAN+rVV10 can choose the wrong magnetic order, or give one to a crystal that really has none."], "caution": "The crystal's structure or ground state is in some doubt; see the notes after the results.", "structure": {"cell": {"a": 7.378, "b": 12.741, "c": 7.456, "beta": 108.88}, "sites": [["Na", "4g", 0, 0.1673, 0], ["Pb", "2c", 0, 0, 0.5], ["Pb", "4h", 0, 0.3341, 0.5], ["Pa", "2b", 0, 0.5, 0], ["Se", "4i", 0.2635, 0, 0.2442], ["Se", "8j", 0.2375, 0.3417, 0.2335]], "relaxed_in": "r²SCAN+rVV10", "starting_structure": "a calculated one from the Alexandria database"}, "values": {"filled_shells": {"Pb 6s": {"electrons_per_atom": 2.0, "centre_eV": -8.09, "lower_mark_eV": -10.0, "upper_mark_eV": -2.1}, "Pb 6p": {"electrons_per_atom": 1.5, "centre_eV": null, "lower_mark_eV": null, "upper_mark_eV": -2.7}, "Pa 6d": {"electrons_per_atom": 2.4, "centre_eV": null, "lower_mark_eV": null, "upper_mark_eV": -2.1}, "Pa 5f": {"electrons_per_atom": 1.8, "centre_eV": -0.96, "lower_mark_eV": -3.0, "upper_mark_eV": 0.0}, "Se 4p": {"electrons_per_atom": 4.7, "centre_eV": -3.05, "lower_mark_eV": -4.9, "upper_mark_eV": -1.9}}, "shares_within_0.3_eV_of_the_valence_band_top_percent": {"Pa 5f": 99}, "shares_within_0.3_eV_of_the_conduction_band_bottom_percent": {"Pa 5f": 72, "Pb 6p": 15, "Se 4p": 6, "Pa 6d": 1, "the rest": 5}, "shares_of_the_highest_filled_state_percent": {"Pa 5f": 99}, "shares_of_the_lowest_empty_state_percent": {"Pa 5f": 78, "Pb 6p": 14, "Se 4p": 2, "Pa 6d": 1, "the rest": 4}, "other_spins_edge_below_the_valence_band_top_eV": 1.02, "other_spins_edge_above_the_conduction_band_bottom_eV": 0.2, "top_and_bottom_have_opposite_spins": false}, "ground_state": {"method": "r²SCAN+rVV10", "program": "our DFT code", "energy_above_hull_meV_per_atom": 11, "magnetic_order": "ferromagnetic", "kind_of_order_is_decided_in_this_method": false}, "notes_on_the_results": {"notes": ["Part of Pb 6p lies far down, among the s bands, which pull its lower mark down to −12.6 eV, and can pull its centre too, which comes out at −4.71 eV, so neither is given as a value.", "Part of Pa 6d lies far down, among the s bands, which pull its lower mark down to −13.4 eV, and can pull its centre too, which comes out at −4.89 eV, so neither is given as a value.", "The remaining notes are on the crystal's structure and ground state.", "The ground state's moments on protactinium are the spins alone, without the orbital moments that spin–orbit coupling brings. The real moments on protactinium, and their order, may be quite different, or they may vanish.", "The magnetic order is undecided, since the lowest states are too close to rank with confidence. The spins lie 7.4 Å or more apart and hardly couple, so they would be paramagnetic at all but the lowest temperatures.", "The gap depends on the order: in r²SCAN+rVV10 and on the same k-points, another state, with opposed spins and no net moment, has a gap that is 0.11 eV wider."]}, "run_times": {"this_property": ["Our DFT code, r²SCAN+rVV10 single point with density of states (12 atoms, 100 k-points, 648-point k-mesh for the density of states, spin-polarised): 1.9 min on 16 vCPUs (Intel Xeon)."]}}